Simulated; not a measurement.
{"series": "Core levels after adsorption of Pt(MeCp)Me3 on the bare (100) faces of group IV", "what_changes": "the crystal", "about": "These values are gathered from the members' own records, and the series may have further members that aren't given here. A pair of members is compared in the methods that have both. The methods disagree on it if two put it in opposite orders, each by more than any stated margin, and it's otherwise too close to tell if one is within that margin. Signs are counted likewise. A percentage is null where the mean size is within the margin. Agreement between methods doesn't show that they're right.", "quantities": [{"quantity": "Pt 4f7/2 binding energy from the clean face's vacuum level, in eV", "methods_and_checks": ["Plane-wave PAW DFT in VASP 6.6.1, as the difference of total energies with and without a core hole, corrected on a surface for the hole's periodic images. Each functional takes the same structure, which r²SCAN+rVV10 in our DFT code relaxed, mostly from a learned potential's proposal. Each element's binding energies are tied to one measured line, so the functionals' agreement on their size shows little, and it's their changes between members that test them. The runs have a frozen core, and on our test molecules r²SCAN's 2p shifts of Al, Si, P and S were on average 6 to 7% larger than all-electron PySCF's, by up to 0.6 eV, and some metals' were off by as large a share or more. A small shift whose initial- and final-state parts nearly cancel can be off by a larger one. A member with unlike atoms of an element gives the sort that its note names. Unless the quantity names an element, that atom can be of another element from one member to the next, as the one that binds comes first. Outside metals each face has its own zero, its vacuum level, so a change of binding energy between faces includes that of their potentials, and spectra wouldn't show it as it stands. Members can differ in their site and coverage, and their own records have the known errors."], "members": [{"member": "bare Si(100), with buckled dimers (p(2×2))", "note": "4f7/2 of Pt in Pt(MeCp)Me3, bonded to 5 C, and to Si of the surface; its own record has a doubt; its sort is unchecked against measurements", "r²SCAN": 78.07, "HSE06": 77.95, "PBEsol": 77.67}, {"member": "bare Ge(100), with buckled dimers (p(2×2))", "note": "4f7/2 of Pt in Pt(MeCp)Me3, bonded to 4 C, and to 2 Ge of the surface; its own record has a doubt; its sort is unchecked against measurements", "r²SCAN": 77.73, "HSE06": 77.65, "PBEsol": 77.36}], "agreement": {"margin": 0.1, "all methods": {"on_each_member's_sign": {"agree": 2, "disagree": 0}, "on_each_pair's_order": {"agree": 1, "disagree": 0}}, "HSE06 against r²SCAN": {"on_each_member's_sign": {"agree": 2, "disagree": 0}, "on_each_pair's_order": {"agree": 1, "disagree": 0}, "mean_difference": -0.1, "mean_absolute_difference_as_percent_of_the_mean_size": 0.1, "mean_absolute_difference_in_changes_between_members_as_percent_of_their_mean_size": 11.8}, "PBEsol against r²SCAN": {"on_each_member's_sign": {"agree": 2, "disagree": 0}, "on_each_pair's_order": {"agree": 1, "disagree": 0}, "mean_difference": -0.385, "mean_absolute_difference_as_percent_of_the_mean_size": 0.5, "mean_absolute_difference_in_changes_between_members_as_percent_of_their_mean_size": 8.8}}}, {"quantity": "shift from free Pt(MeCp)Me3's Pt bonded to 8 C, in eV", "methods_and_checks": ["Plane-wave PAW DFT in VASP 6.6.1, as the difference of total energies with and without a core hole, corrected on a surface for the hole's periodic images. Each functional takes the same structure, which r²SCAN+rVV10 in our DFT code relaxed, mostly from a learned potential's proposal. Each element's binding energies are tied to one measured line, so the functionals' agreement on their size shows little, and it's their changes between members that test them. The runs have a frozen core, and on our test molecules r²SCAN's 2p shifts of Al, Si, P and S were on average 6 to 7% larger than all-electron PySCF's, by up to 0.6 eV, and some metals' were off by as large a share or more. A small shift whose initial- and final-state parts nearly cancel can be off by a larger one. A member with unlike atoms of an element gives the sort that its note names. Unless the quantity names an element, that atom can be of another element from one member to the next, as the one that binds comes first. Outside metals each face has its own zero, its vacuum level, so a change of binding energy between faces includes that of their potentials, and spectra wouldn't show it as it stands. Members can differ in their site and coverage, and their own records have the known errors."], "members": [{"member": "bare Si(100), with buckled dimers (p(2×2))", "note": "4f7/2 of Pt in Pt(MeCp)Me3, bonded to 5 C, and to Si of the surface; counted from free Pt(MeCp)Me3's Pt bonded to 8 C; its own record has a doubt; its sort is unchecked against measurements", "r²SCAN": -0.92, "HSE06": -1.04, "PBEsol": -1.04}, {"member": "bare Ge(100), with buckled dimers (p(2×2))", "note": "4f7/2 of Pt in Pt(MeCp)Me3, bonded to 4 C, and to 2 Ge of the surface; counted from free Pt(MeCp)Me3's Pt bonded to 8 C; its own record has a doubt; its sort is unchecked against measurements", "r²SCAN": -1.27, "HSE06": -1.35, "PBEsol": -1.35}], "agreement": {"margin": 0.1, "all methods": {"on_each_member's_sign": {"agree": 2, "disagree": 0}, "on_each_pair's_order": {"agree": 1, "disagree": 0}}, "HSE06 against r²SCAN": {"on_each_member's_sign": {"agree": 2, "disagree": 0}, "on_each_pair's_order": {"agree": 1, "disagree": 0}, "mean_difference": -0.1, "mean_absolute_difference_as_percent_of_the_mean_size": 9.1, "mean_absolute_difference_in_changes_between_members_as_percent_of_their_mean_size": 11.4}, "PBEsol against r²SCAN": {"on_each_member's_sign": {"agree": 2, "disagree": 0}, "on_each_pair's_order": {"agree": 1, "disagree": 0}, "mean_difference": -0.1, "mean_absolute_difference_as_percent_of_the_mean_size": 9.1, "mean_absolute_difference_in_changes_between_members_as_percent_of_their_mean_size": 11.4}}}, {"quantity": "C 1s binding energy from the clean face's vacuum level, in eV", "methods_and_checks": ["Plane-wave PAW DFT in VASP 6.6.1, as the difference of total energies with and without a core hole, corrected on a surface for the hole's periodic images. Each functional takes the same structure, which r²SCAN+rVV10 in our DFT code relaxed, mostly from a learned potential's proposal. Each element's binding energies are tied to one measured line, so the functionals' agreement on their size shows little, and it's their changes between members that test them. The runs have a frozen core, and on our test molecules r²SCAN's 2p shifts of Al, Si, P and S were on average 6 to 7% larger than all-electron PySCF's, by up to 0.6 eV, and some metals' were off by as large a share or more. A small shift whose initial- and final-state parts nearly cancel can be off by a larger one. A member with unlike atoms of an element gives the sort that its note names. Unless the quantity names an element, that atom can be of another element from one member to the next, as the one that binds comes first. Outside metals each face has its own zero, its vacuum level, so a change of binding energy between faces includes that of their potentials, and spectra wouldn't show it as it stands. Members can differ in their site and coverage, and their own records have the known errors."], "members": [{"member": "bare Si(100), with buckled dimers (p(2×2))", "note": "1s of C in Pt(MeCp)Me3, bonded to H and 2 C, and to Si of the surface; its own record has a doubt; its sort is unchecked against measurements", "r²SCAN": 289.45, "HSE06": 289.47, "PBEsol": 289.49}, {"member": "bare Ge(100), with buckled dimers (p(2×2))", "note": "1s of C in Pt(MeCp)Me3, bonded to H and 2 C, and to Ge of the surface; its own record has a doubt; its sort is unchecked against measurements", "r²SCAN": 289.22, "HSE06": 289.24, "PBEsol": 289.25}], "agreement": {"margin": 0.1, "all methods": {"on_each_member's_sign": {"agree": 2, "disagree": 0}, "on_each_pair's_order": {"agree": 1, "disagree": 0}}, "HSE06 against r²SCAN": {"on_each_member's_sign": {"agree": 2, "disagree": 0}, "on_each_pair's_order": {"agree": 1, "disagree": 0}, "mean_difference": 0.02, "mean_absolute_difference_as_percent_of_the_mean_size": 0.0, "mean_absolute_difference_in_changes_between_members_as_percent_of_their_mean_size": 0.0}, "PBEsol against r²SCAN": {"on_each_member's_sign": {"agree": 2, "disagree": 0}, "on_each_pair's_order": {"agree": 1, "disagree": 0}, "mean_difference": 0.035, "mean_absolute_difference_as_percent_of_the_mean_size": 0.0, "mean_absolute_difference_in_changes_between_members_as_percent_of_their_mean_size": 4.3}}}, {"quantity": "shift from free Pt(MeCp)Me3's C bonded to H, 2 C and Pt, in eV", "methods_and_checks": ["Plane-wave PAW DFT in VASP 6.6.1, as the difference of total energies with and without a core hole, corrected on a surface for the hole's periodic images. Each functional takes the same structure, which r²SCAN+rVV10 in our DFT code relaxed, mostly from a learned potential's proposal. Each element's binding energies are tied to one measured line, so the functionals' agreement on their size shows little, and it's their changes between members that test them. The runs have a frozen core, and on our test molecules r²SCAN's 2p shifts of Al, Si, P and S were on average 6 to 7% larger than all-electron PySCF's, by up to 0.6 eV, and some metals' were off by as large a share or more. A small shift whose initial- and final-state parts nearly cancel can be off by a larger one. A member with unlike atoms of an element gives the sort that its note names. Unless the quantity names an element, that atom can be of another element from one member to the next, as the one that binds comes first. Outside metals each face has its own zero, its vacuum level, so a change of binding energy between faces includes that of their potentials, and spectra wouldn't show it as it stands. Members can differ in their site and coverage, and their own records have the known errors."], "members": [{"member": "bare Si(100), with buckled dimers (p(2×2))", "note": "1s of C in Pt(MeCp)Me3, bonded to H and 2 C, and to Si of the surface; counted from free Pt(MeCp)Me3's C bonded to H, 2 C and Pt (the one at 290.27 eV in r²SCAN, 1.41, 1.43 and 2.33 Å from its heavy neighbours); its own record has a doubt; its sort is unchecked against measurements", "r²SCAN": -0.82, "HSE06": -0.89, "PBEsol": -0.9}, {"member": "bare Ge(100), with buckled dimers (p(2×2))", "note": "1s of C in Pt(MeCp)Me3, bonded to H and 2 C, and to Ge of the surface; counted from free Pt(MeCp)Me3's C bonded to H, 2 C and Pt (the one at 290.27 eV in r²SCAN, 1.41, 1.43 and 2.33 Å from its heavy neighbours); its own record has a doubt; its sort is unchecked against measurements", "r²SCAN": -1.04, "HSE06": -1.12, "PBEsol": -1.13}], "agreement": {"margin": 0.1, "all methods": {"on_each_member's_sign": {"agree": 2, "disagree": 0}, "on_each_pair's_order": {"agree": 1, "disagree": 0}}, "HSE06 against r²SCAN": {"on_each_member's_sign": {"agree": 2, "disagree": 0}, "on_each_pair's_order": {"agree": 1, "disagree": 0}, "mean_difference": -0.075, "mean_absolute_difference_as_percent_of_the_mean_size": 8.1, "mean_absolute_difference_in_changes_between_members_as_percent_of_their_mean_size": 4.5}, "PBEsol against r²SCAN": {"on_each_member's_sign": {"agree": 2, "disagree": 0}, "on_each_pair's_order": {"agree": 1, "disagree": 0}, "mean_difference": -0.085, "mean_absolute_difference_as_percent_of_the_mean_size": 9.1, "mean_absolute_difference_in_changes_between_members_as_percent_of_their_mean_size": 4.5}}}, {"quantity": "shift from free Pt(MeCp)Me3's C bonded to 3 H and Pt, in eV", "methods_and_checks": ["Plane-wave PAW DFT in VASP 6.6.1, as the difference of total energies with and without a core hole, corrected on a surface for the hole's periodic images. Each functional takes the same structure, which r²SCAN+rVV10 in our DFT code relaxed, mostly from a learned potential's proposal. Each element's binding energies are tied to one measured line, so the functionals' agreement on their size shows little, and it's their changes between members that test them. The runs have a frozen core, and on our test molecules r²SCAN's 2p shifts of Al, Si, P and S were on average 6 to 7% larger than all-electron PySCF's, by up to 0.6 eV, and some metals' were off by as large a share or more. A small shift whose initial- and final-state parts nearly cancel can be off by a larger one. A member with unlike atoms of an element gives the sort that its note names. Unless the quantity names an element, that atom can be of another element from one member to the next, as the one that binds comes first. Outside metals each face has its own zero, its vacuum level, so a change of binding energy between faces includes that of their potentials, and spectra wouldn't show it as it stands. Members can differ in their site and coverage, and their own records have the known errors."], "members": [{"member": "bare Si(100), with buckled dimers (p(2×2))", "note": "1s of C in Pt(MeCp)Me3, bonded to 3 H and Pt; the mean of 2 at -1.20 and 1 at -0.56 in r²SCAN; counted from free Pt(MeCp)Me3's C bonded to 3 H and Pt; its own record has a doubt; its sort is unchecked against measurements", "r²SCAN": -0.99, "HSE06": -1.02, "PBEsol": -1.06}, {"member": "bare Ge(100), with buckled dimers (p(2×2))", "note": "1s of C in Pt(MeCp)Me3, bonded to 3 H and Pt; counted from free Pt(MeCp)Me3's C bonded to 3 H and Pt; its own record has a doubt; its sort is unchecked against measurements", "r²SCAN": -1.16, "HSE06": -1.21, "PBEsol": -1.21}], "agreement": {"margin": 0.1, "all methods": {"on_each_member's_sign": {"agree": 2, "disagree": 0}, "on_each_pair's_order": {"agree": 1, "disagree": 0}}, "HSE06 against r²SCAN": {"on_each_member's_sign": {"agree": 2, "disagree": 0}, "on_each_pair's_order": {"agree": 1, "disagree": 0}, "mean_difference": -0.04, "mean_absolute_difference_as_percent_of_the_mean_size": 3.7, "mean_absolute_difference_in_changes_between_members_as_percent_of_their_mean_size": 11.8}, "PBEsol against r²SCAN": {"on_each_member's_sign": {"agree": 2, "disagree": 0}, "on_each_pair's_order": {"agree": 1, "disagree": 0}, "mean_difference": -0.06, "mean_absolute_difference_as_percent_of_the_mean_size": 5.6, "mean_absolute_difference_in_changes_between_members_as_percent_of_their_mean_size": 11.8}}}, {"quantity": "shift from free Pt(MeCp)Me3's C bonded to 3 C and Pt, in eV", "methods_and_checks": ["Plane-wave PAW DFT in VASP 6.6.1, as the difference of total energies with and without a core hole, corrected on a surface for the hole's periodic images. Each functional takes the same structure, which r²SCAN+rVV10 in our DFT code relaxed, mostly from a learned potential's proposal. Each element's binding energies are tied to one measured line, so the functionals' agreement on their size shows little, and it's their changes between members that test them. The runs have a frozen core, and on our test molecules r²SCAN's 2p shifts of Al, Si, P and S were on average 6 to 7% larger than all-electron PySCF's, by up to 0.6 eV, and some metals' were off by as large a share or more. A small shift whose initial- and final-state parts nearly cancel can be off by a larger one. A member with unlike atoms of an element gives the sort that its note names. Unless the quantity names an element, that atom can be of another element from one member to the next, as the one that binds comes first. Outside metals each face has its own zero, its vacuum level, so a change of binding energy between faces includes that of their potentials, and spectra wouldn't show it as it stands. Members can differ in their site and coverage, and their own records have the known errors."], "members": [{"member": "bare Si(100), with buckled dimers (p(2×2))", "note": "1s of C in Pt(MeCp)Me3, bonded to 3 C; counted from free Pt(MeCp)Me3's C bonded to 3 C and Pt; its own record has a doubt; its sort is unchecked against measurements. Its energy was slow to settle, probably as electrons drifted into a level that the hole pulls down, so every functional's value may include some or all of that transfer.", "HSE06": -1.17, "PBEsol": -1.23}, {"member": "bare Ge(100), with buckled dimers (p(2×2))", "note": "1s of C in Pt(MeCp)Me3, bonded to 3 C; counted from free Pt(MeCp)Me3's C bonded to 3 C and Pt; its own record has a doubt; its sort is unchecked against measurements. Its energy was slow to settle, probably as electrons drifted into a level that the hole pulls down, so every functional's value may include some or all of that transfer.", "r²SCAN": -1.25, "HSE06": -1.29, "PBEsol": -1.38}]}, {"quantity": "shift from free Pt(MeCp)Me3's C bonded to 3 H and C, in eV", "methods_and_checks": ["Plane-wave PAW DFT in VASP 6.6.1, as the difference of total energies with and without a core hole, corrected on a surface for the hole's periodic images. Each functional takes the same structure, which r²SCAN+rVV10 in our DFT code relaxed, mostly from a learned potential's proposal. Each element's binding energies are tied to one measured line, so the functionals' agreement on their size shows little, and it's their changes between members that test them. The runs have a frozen core, and on our test molecules r²SCAN's 2p shifts of Al, Si, P and S were on average 6 to 7% larger than all-electron PySCF's, by up to 0.6 eV, and some metals' were off by as large a share or more. A small shift whose initial- and final-state parts nearly cancel can be off by a larger one. A member with unlike atoms of an element gives the sort that its note names. Unless the quantity names an element, that atom can be of another element from one member to the next, as the one that binds comes first. Outside metals each face has its own zero, its vacuum level, so a change of binding energy between faces includes that of their potentials, and spectra wouldn't show it as it stands. Members can differ in their site and coverage, and their own records have the known errors."], "members": [{"member": "bare Si(100), with buckled dimers (p(2×2))", "note": "1s of C in Pt(MeCp)Me3, bonded to 3 H and C; counted from free Pt(MeCp)Me3's C bonded to 3 H and C; its own record has a doubt; its sort is unchecked against measurements", "r²SCAN": -0.67, "HSE06": -0.71, "PBEsol": -0.74}, {"member": "bare Ge(100), with buckled dimers (p(2×2))", "note": "1s of C in Pt(MeCp)Me3, bonded to 3 H and C; counted from free Pt(MeCp)Me3's C bonded to 3 H and C; its own record has a doubt; its sort is unchecked against measurements", "r²SCAN": -0.98, "HSE06": -1.01, "PBEsol": -1.06}], "agreement": {"margin": 0.1, "all methods": {"on_each_member's_sign": {"agree": 2, "disagree": 0}, "on_each_pair's_order": {"agree": 1, "disagree": 0}}, "HSE06 against r²SCAN": {"on_each_member's_sign": {"agree": 2, "disagree": 0}, "on_each_pair's_order": {"agree": 1, "disagree": 0}, "mean_difference": -0.035, "mean_absolute_difference_as_percent_of_the_mean_size": 4.2, "mean_absolute_difference_in_changes_between_members_as_percent_of_their_mean_size": 3.2}, "PBEsol against r²SCAN": {"on_each_member's_sign": {"agree": 2, "disagree": 0}, "on_each_pair's_order": {"agree": 1, "disagree": 0}, "mean_difference": -0.075, "mean_absolute_difference_as_percent_of_the_mean_size": 9.1, "mean_absolute_difference_in_changes_between_members_as_percent_of_their_mean_size": 3.2}}}, {"quantity": "shift from the substrate's own line, of a surface atom that the species has changed, in eV", "methods_and_checks": ["Plane-wave PAW DFT in VASP 6.6.1, as the difference of total energies with and without a core hole, corrected on a surface for the hole's periodic images. Each functional takes the same structure, which r²SCAN+rVV10 in our DFT code relaxed, mostly from a learned potential's proposal. Each element's binding energies are tied to one measured line, so the functionals' agreement on their size shows little, and it's their changes between members that test them. The runs have a frozen core, and on our test molecules r²SCAN's 2p shifts of Al, Si, P and S were on average 6 to 7% larger than all-electron PySCF's, by up to 0.6 eV, and some metals' were off by as large a share or more. A small shift whose initial- and final-state parts nearly cancel can be off by a larger one. A member with unlike atoms of an element gives the sort that its note names. Unless the quantity names an element, that atom can be of another element from one member to the next, as the one that binds comes first. Outside metals each face has its own zero, its vacuum level, so a change of binding energy between faces includes that of their potentials, and spectra wouldn't show it as it stands. Members can differ in their site and coverage, and their own records have the known errors."], "members": [{"member": "bare Si(100), with buckled dimers (p(2×2))", "note": "2p3/2 of surface Si bonded to 3 Si, and to C of the species; its own record has a doubt; its sort is unchecked against measurements", "r²SCAN": 0.19, "HSE06": 0.2, "PBEsol": 0.19}, {"member": "bare Ge(100), with buckled dimers (p(2×2))", "note": "3d5/2 of surface Ge bonded to 3 Ge, and to C of the species; its own record has a doubt; its sort is unchecked against measurements", "r²SCAN": 0.1, "HSE06": 0.12, "PBEsol": 0.08}], "agreement": {"margin": 0.1, "all methods": {"on_each_member's_sign": {"agree": 1, "disagree": 0, "too_close_to_tell": 1}, "on_each_pair's_order": {"agree": 0, "disagree": 0, "too_close_to_tell": 1}}, "HSE06 against r²SCAN": {"on_each_member's_sign": {"agree": 1, "disagree": 0, "too_close_to_tell": 1}, "on_each_pair's_order": {"agree": 0, "disagree": 0, "too_close_to_tell": 1}, "mean_difference": 0.015, "mean_absolute_difference_as_percent_of_the_mean_size": 10.3, "mean_absolute_difference_in_changes_between_members_as_percent_of_their_mean_size": null}, "PBEsol against r²SCAN": {"on_each_member's_sign": {"agree": 1, "disagree": 0, "too_close_to_tell": 1}, "on_each_pair's_order": {"agree": 0, "disagree": 0, "too_close_to_tell": 1}, "mean_difference": -0.01, "mean_absolute_difference_as_percent_of_the_mean_size": 6.9, "mean_absolute_difference_in_changes_between_members_as_percent_of_their_mean_size": null}}}]}